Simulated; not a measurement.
{"formula": "Hf2TiPt4Sb4", "space_group": "I-42m", "property": "orbital make-up of the electronic states", "method": {"name": "r²SCAN, with Löwdin's projections of the states", "program": "our DFT code", "known_error": "In our tests on 61 crystals, our DFT code and VASP agreed within 0.05 eV on a centre and 1 point on a share nine times in ten, but another choice of orbitals often changes a share by 10 to 60% of itself, and typically moves a centre by 0.1 eV, or by 0.3 for an early metal's d and 0.7 for a metal's p."}, "notes": ["Our DFT code projects the states on free atoms' orbitals, made orthogonal by Löwdin's method, and our own script averages over energy, so counts and shares are approximate.", "A shell's centre is the mean energy of the middle 80% of its filled states, over all its element's atoms, and its marks are the means around their 10% and 90% points. Its count includes its share of the bonds, so a formally empty shell has one too.", "Energies are from the valence-band top, and states are counted down to −12 eV, or −17 for Hf 5d, Ti 3d, Sb 5s and Sb 5p. A shell may have gaps between its marks, so its centre is a mean and needn't be a level. Weight in a distant band can pull a mark far out, and the centre too.", "The shares of the highest filled and the lowest empty state are means over any states that are degenerate with them. Those within 0.3 eV can differ, since a flatter band nearby can outweigh that state.", "The rest of the states lies in shells that aren't named, such as most elements' outer s, or in no orbital, as between the atoms. Most metals' empty p shells aren't projected on, so their neighbours' counts and shares take in part of that weight.", "These states are calculated without spin–orbit coupling, which would split Hf 5d, Pt 5d and Sb 5p."], "caution": "The crystal's structure or ground state is in some doubt; see the notes after the results.", "values": {"filled_shells": {"Hf 5d": {"electrons_per_atom": 3.0, "centre_eV": -2.99, "lower_mark_eV": -7.1, "upper_mark_eV": -0.5}, "Ti 3d": {"electrons_per_atom": 2.8, "centre_eV": -2.03, "lower_mark_eV": -5.1, "upper_mark_eV": -0.4}, "Pt 5d": {"electrons_per_atom": 8.9, "centre_eV": -4.09, "lower_mark_eV": -5.5, "upper_mark_eV": -2.3}, "Sb 5s": {"electrons_per_atom": 1.6, "centre_eV": -9.9, "lower_mark_eV": -11.1, "upper_mark_eV": -4.2}, "Sb 5p": {"electrons_per_atom": 3.6, "centre_eV": -3.43, "lower_mark_eV": -6.2, "upper_mark_eV": -0.8}}, "shares_within_0.3_eV_of_the_valence_band_top_percent": {"Hf 5d": 36, "Sb 5p": 29, "Ti 3d": 18, "Pt 5d": 9, "Sb 5s": 1, "the rest": 8}, "shares_within_0.3_eV_of_the_conduction_band_bottom_percent": {"Ti 3d": 47, "Hf 5d": 16, "Pt 5d": 14, "Sb 5p": 12, "Sb 5s": 5, "the rest": 6}, "shares_of_the_highest_filled_state_percent": {"Sb 5p": 45, "Hf 5d": 36, "Pt 5d": 10, "the rest": 9}, "shares_of_the_lowest_empty_state_percent": {"Hf 5d": 27, "Ti 3d": 17, "Sb 5s": 16, "Sb 5p": 15, "Pt 5d": 14, "the rest": 12}}, "structure": {"cell": {"a": 6.305, "c": 12.387}, "sites": [["Hf", "4d", 0, 0.5, 0.25], ["Ti", "2a", 0, 0, 0], ["Pt", "8i", 0.2299, 0.2299, 0.1284], ["Sb", "4c", 0, 0.5, 0], ["Sb", "4e", 0, 0, 0.2685]], "relaxed_in": "r²SCAN", "starting_structure": "a calculated one from the Open Quantum Materials Database"}, "ground_state": {"method": "r²SCAN", "program": "our DFT code", "energy_above_hull_meV_per_atom": 4, "magnetic_order": "none"}, "notes_on_the_results": {"notes": ["The remaining notes are on the crystal's structure and ground state.", "Without spin–orbit coupling, a narrow gap in r²SCAN of a compound of Sb, Te, Hg or Tl can be too wide as well as too narrow."]}, "run_times": {"this_property": ["Our DFT code, r²SCAN single point with density of states (11 atoms, 5×5×5 k-mesh, 10×10×10 k-mesh for the density of states): 36 s on 16 vCPUs (AMD EPYC)."]}}